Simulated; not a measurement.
{"formula": "HfNb3O6", "space_group": "R-3", "property": "point defect", "of": {"defect": "interstitial H"}, "method": {"name": "r²SCAN supercell at one k-point, searched from several starting structures in PBEsol, corrected for its size, and set against HSE06's band edges", "program": "VASP 6.6.1, with our DFT code for the band edges and the permittivity, and pydefect 0.10.1 for the correction", "known_error": "Hydrogen's levels were 0.07 eV from measured ones on average in eight semiconductors; formation energies were 0.5 eV off for Schottky and Frenkel pairs, nearly all in halides, and a like calculation of neutral oxygen vacancies was 0.8 eV off."}, "notes": ["Charges from +1 to −1 were calculated, in a supercell of 80 atoms whose images lie 10.6 Å apart. There, at one k-point, VASP relaxed twelve defect structures with PBEsol, and then, with r²SCAN, the best at each charge that the defect held. A relaxation stops, often at its first step in the second functional, once it is predicted to gain under 4 meV more in the first or 8 meV in the second, and that gain is counted. One that runs out of steps may have up to 50 meV left. The size correction (after Kumagai and Oba) uses a static permittivity of 12.9 to 13.1 by axis.", "Only a few of its possible places were calculated, so a lower one may have been missed. Only the nearest neighbours are listed, so longer bonds may be left out.", "The remaining notes are on the crystal's structure and ground state.", "The gap in r²SCAN is typically 20 to 30% too narrow, by our tests."], "caution": "Some of these results are doubtful; see the notes after them.", "structure": {"cell": {"a": 8.152, "c": 14.552}, "sites": [["Hf", "6c", 0, 0, 0.2246], ["Nb", "18f", 0.0212, 0.21, 0.4226], ["O", "18f", 0.0222, 0.204, 0.6726], ["O", "18f", 0.0818, 0.5044, 0.8305]], "relaxed_in": "r²SCAN", "starting_structure": "a guess, made by putting other elements into another crystal's structure, and relaxing or resizing it with learned potentials"}, "values": {"host_band_gap_eV": 2.0, "stable_charges": null, "transition_levels": [{"charges": "+1/0", "above_valence_band_eV": null, "below_conduction_band_eV": null}], "formation_energy_with_fermi_level_at_valence_band_top_eV": {"+1": -0.49, "0": null}, "formation_energy_with_fermi_level_in_mid_gap_eV": 0.51, "growth_for_these_energies": {"favours_the_defect": "most", "chemical_potentials_from_elements_at_0_K_eV": {"H": -0.71}, "in_equilibrium_with": ["H₂ gas at 1000 K and 1 bar"]}}, "ground_state": {"method": "r²SCAN", "program": "our DFT code", "energy_above_hull_meV_per_atom": 0, "magnetic_order": "none"}, "notes_on_the_results": {"notes": ["Aligned by the mean electrostatic potential, HSE06's valence-band top lies 0.35 eV below r²SCAN's, and its conduction-band bottom 0.37 eV above r²SCAN's, whose gap is 1.29 eV with the supercell's settings. These values leave out spin–orbit coupling, which hardly changes the ground state's gap. Unless it is said below, a deep level stays put while those edges move, so its depth changes by that edge's shift.", "The level (+1/0) isn't settled: at a charge of 0, its electron might trap itself in so polar a crystal, and no distortion that would trap it was calculated. Whatever that state's energy, the charges +1 and −1 cross 1.47 eV above the valence-band top and 0.53 eV below the conduction-band bottom, so the donor level is at least that deep.", "At a charge of +1, it has 6 Nb at 2.02 Å. At a charge of −1, it has 6 Nb at 1.98 Å.", "These further numbers aren't settled. A state at a charge of 0 isn't counted, since a carrier might trap itself more deeply. If it is counted, then by r²SCAN's own states, at +1, 0 and −1, (+1/0) lies 0.70 eV below the conduction-band bottom, and (0/−1) lies 0.37 eV below the conduction-band bottom.", "Whether a charge more negative than 0 is stable isn't known, since that turns on an energy that this method can't give.", "These numbers aren't settled, and are only for information. The charges that came out stable are +1 and −1. With the Fermi level at the valence-band top, the formation energy came out at 1.33 eV or less at a charge of 0 and 2.45 eV at −1. A bound isn't a run's energy, but that of the next charge with a weakly bound carrier added. Counted from the valence-band top, the runs put the level (+1/−1) at 1.47 eV.", "H₂ is taken as no richer than at 1000 K and 1 bar, and all else is at 0 K. Steam and hydrogen's other gaseous compounds are counted only as solids at 0 K, so in a crystal that hydrogen reduces easily the true formation energy is higher. With the Fermi level less than 0.49 eV above the valence-band top its energy is below zero, so it would form until it had pushed the Fermi level back."]}, "run_times": {"this_property": ["Our DFT code, r²SCAN single point (20 atoms, 50 k-points): 10 s on 4 vCPUs (Intel Xeon).", "Our DFT code, HSE06 single point with band energies (20 atoms, 4×4×4 k-mesh, bands at 1 k-point): 80 s on 16 vCPUs (Intel Xeon).", "Our DFT code, r²SCAN single point with band energies (20 atoms, 81 k-points, bands at 4 k-points): 19 s on 4 vCPUs (Intel Xeon).", "Our DFT code, r²SCAN DFPT Γ-point phonons, permittivity and Born charges with their ground state (20 atoms, 80 k-points, 6×6×6 k-mesh for the field's response in a reduced basis): 13 min on 16 vCPUs (Intel Xeon).", "pydefect, finite-size charge corrections, 13 runs: 2 to 3 s each on 4 vCPUs (Intel Xeon), summing to 30 s.", "Its runs, timed or not, include those on the perfect crystal, and any on an element, but not those behind its hull of competing phases."]}}